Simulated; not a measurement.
{"material": "amorphous Al₀.₈Nd₀.₂O₁.₅ on GaN", "family": "amorphous insulators on GaN and silicon carbide", "design": {"channel": "GaN", "host": "Al", "guest": "Nd", "share": 0.2, "nitrogen": 0}, "what": "one cell of amorphous Al₀.₈Nd₀.₂O₁.₅", "formula": "Al37Nd9O69", "method": "Quenched from the melt with the learned potential PET-MAD, which also gave the vibrations, and relaxed with its cell in r²SCAN (our DFT code). The gap with vibrations is from one snapshot, so its difference from the gap at rest is noisy. A gap is at Γ. It passes over one filled level for every 20 anions, and up to as many empty ones that are spread over fewer than ten atoms. Our DFT code is version 0.2.0, and VASP is version 6.6.1, in our patched build r10. PET-MAD gives forces in two ways, as the gradient of its energy and by a quicker direct prediction, which needn't agree with it. This cell was quenched with the gradient, and the glasses in the method's own check against measurements with the direct forces. The optical permittivity is from r²SCAN in VASP.", "check_against_measurements": {"summary": "Barriers for holes were compared with 18 photoemission values from three groups, mostly of simple oxides on GaN. A change of insulator within one group's values was 0.63 eV off, against 1.03 eV for predicting no change, but among the metal oxides alone it was hardly better than predicting no change. Barriers for electrons failed the same check (1.6 eV off, no better than no change), and oxynitrides, the interface's own dipole and the other properties are unchecked.", "properties": {"barrier for holes": {"bar": "missed, with an error in a change of 0.63 eV, where 0.5 was allowed and predicting no change gives 1.03", "least_change_taken_as_resolved": "0.65 eV"}}, "failed": {"barrier for electrons": "an error in a change of 1.63 eV, against a bar of 0.50 and 1.60 for predicting no change"}}, "known_limit": "Against 12 measured cases on GaN and SiC, ten of this method's conduction edges were within about 0.8 eV, as often high as low. MgO's was about 3 eV too low, and that of an oxide of Al and Ti 1.5 eV too high. So a change in the barrier for electrons between insulators was no better than predicting none. Where our DFT code holds a lanthanide's 4f shell in the core, it uses pslibrary's PAW files with an added f projector. That projector was set by agreement with VASP, so a repeat in VASP isn't wholly independent.", "caveats": ["The learned potential treated Nd as La. DFT has Nd with its 4f shell in the core, so the edges leave out any 4f levels.", "By our own rule, a cell is partly crystallised if its cations' strongest Bragg peak is over half a perfect crystal's. Glassy ones have 0.15 to 0.4 of it, and some lie between.", "The hybrid's gaps of these glasses can miss those of real films by about 2 eV either way. Silica's is 9.9 eV against a measured 8.9 (Afanas'ev and Stesmans, 2000), and MgO's barriers on GaN are 2.3 eV for holes and 0.1 for electrons, against a measured 1.2 and 2.8 (Supardan and colleagues, 2019)."], "quench_ps": 13.8, "partly_crystallised": false, "density_g_cm3": 3.99, "optical_permittivity_zz": 3.018, "gap_ev": {"r2scan": 4.233, "hse06": 5.269, "dielectric_dependent_pbe0": 6.781, "dielectric_dependent_pbe0_with_vibrations": 6.577}, "cations": {"Al": {"anions_around": 4.568, "median_bond_angstrom": 1.8}, "Nd": {"anions_around": 7.0, "median_bond_angstrom": 2.458}}, "largest_force_left_ev_angstrom": 0.051, "structure_from_learned_potential": {"lattice_angstrom": [[11.325, 0.0, 0.0], [0.0, 11.325, 0.0], [0.0, 0.0, 11.325]], "sites_fractional": [["O", 0.166, 0.5753, 0.926], ["O", 0.2685, 0.1452, 0.9197], ["O", 0.7817, 0.0964, 0.8157], ["O", 0.1859, 0.448, 0.4428], ["Al", 0.2846, 0.7458, 0.4003], ["O", 0.3281, 0.2441, 0.4899], ["O", 0.1431, 0.3729, 0.8254], ["Al", 0.9952, 0.0008, 0.1301], ["Al", 0.4324, 0.6387, 0.2325], ["Al", 0.7995, 0.1182, 0.6414], ["O", 0.6896, 0.9091, 0.9649], ["Al", 0.1234, 0.7735, 0.176], ["Al", 0.3443, 0.8693, 0.1324], ["O", 0.1262, 0.0466, 0.4029], ["Al", 0.781, 0.0868, 0.1728], ["O", 0.6834, 0.6438, 0.5004], ["Al", 0.8201, 0.9746, 0.9072], ["Al", 0.8144, 0.7318, 0.4549], ["Al", 0.7842, 0.5461, 0.0072], ["Al", 0.8556, 0.2335, 0.8253], ["O", 0.3937, 0.047, 0.3569], ["O", 0.1758, 0.6784, 0.5044], ["O", 0.5411, 0.2151, 0.4621], ["O", 0.472, 0.2388, 0.7557], ["Al", 0.0439, 0.1497, 0.3191], ["Al", 0.2906, 0.5498, 0.5056], ["O", 0.9422, 0.2491, 0.3971], ["O", 0.9192, 0.8446, 0.401], ["O", 0.7791, 0.2477, 0.5523], ["O", 0.3214, 0.7462, 0.8519], ["O", 0.4038, 0.6824, 0.5055], ["Al", 0.945, 0.2937, 0.5618], ["O", 0.9165, 0.4957, 0.9107], ["Nd", 0.1367, 0.1661, 0.7622], ["Nd", 0.5657, 0.927, 0.2869], ["O", 0.6567, 0.4694, 0.9588], ["Al", 0.7057, 0.9108, 0.5884], ["Al", 0.6839, 0.6138, 0.2406], ["O", 0.5514, 0.5763, 0.3187], ["O", 0.8471, 0.0064, 0.5449], ["O", 0.6142, 0.7331, 0.1659], ["O", 0.6981, 0.8746, 0.4354], ["O", 0.0428, 0.8668, 0.0842], ["O", 0.163, 0.2583, 0.3067], ["Al", 0.8612, 0.3407, 0.29], ["Nd", 0.3846, 0.8238, 0.6666], ["O", 0.9319, 0.1935, 0.6926], ["O", 0.7533, 0.9215, 0.1924], ["O", 0.5509, 0.58, 0.6586], ["O", 0.4007, 0.7942, 0.2633], ["Nd", 0.299, 0.1821, 0.1449], ["Al", 0.3238, 0.6287, 0.9635], ["Al", 0.4394, 0.3295, 0.4133], ["Nd", 0.123, 0.8083, 0.8777], ["O", 0.9509, 0.6315, 0.4765], ["Nd", 0.1752, 0.4701, 0.235], ["O", 0.7244, 0.0926, 0.3368], ["O", 0.1736, 0.8262, 0.3122], ["O", 0.4204, 0.0379, 0.6242], ["O", 0.0227, 0.6881, 0.708], ["Al", 0.2504, 0.9695, 0.3471], ["Al", 0.2358, 0.4927, 0.796], ["O", 0.3952, 0.581, 0.095], ["Al", 0.8282, 0.9693, 0.3817], ["O", 0.8072, 0.6966, 0.0163], ["O", 0.8082, 0.6698, 0.3074], ["O", 0.2157, 0.5311, 0.6508], ["O", 0.0568, 0.6429, 0.2161], ["O", 0.6533, 0.0543, 0.6374], ["O", 0.3731, 0.5093, 0.8613], ["O", 0.0758, 0.1357, 0.1398], ["O", 0.9033, 0.8653, 0.8357], ["O", 0.9283, 0.0418, 0.2687], ["Al", 0.6694, 0.6802, 0.6529], ["Al", 0.5332, 0.5865, 0.4892], ["Al", 0.4132, 0.1844, 0.8917], ["Al", 0.5783, 0.0131, 0.0023], ["O", 0.7496, 0.5004, 0.1562], ["O", 0.9609, 0.4546, 0.293], ["Al", 0.9882, 0.2461, 0.0702], ["Al", 0.8627, 0.4786, 0.758], ["O", 0.598, 0.8221, 0.667], ["Al", 0.0625, 0.5834, 0.5861], ["O", 0.2473, 0.7622, 0.0722], ["Al", 0.8822, 0.7413, 0.7459], ["O", 0.259, 0.9872, 0.1852], ["O", 0.8776, 0.0422, 0.0377], ["O", 0.5085, 0.0549, 0.8695], ["Al", 0.7264, 0.8062, 0.0838], ["Nd", 0.5969, 0.3474, 0.1319], ["O", 0.8108, 0.7891, 0.616], ["Al", 0.5287, 0.0964, 0.7181], ["O", 0.4522, 0.2652, 0.014], ["O", 0.3066, 0.6035, 0.3251], ["Nd", 0.0696, 0.8729, 0.5319], ["O", 0.8575, 0.2478, 0.1593], ["O", 0.7732, 0.3544, 0.781], ["O", 0.782, 0.6159, 0.7521], ["O", 0.421, 0.3263, 0.2605], ["Al", 0.1875, 0.2952, 0.4581], ["O", 0.0774, 0.3743, 0.073], ["O", 0.0991, 0.2532, 0.5724], ["O", 0.6432, 0.1201, 0.0994], ["Al", 0.9475, 0.604, 0.3199], ["Al", 0.4162, 0.1168, 0.492], ["Al", 0.0653, 0.4491, 0.9384], ["O", 0.4327, 0.4607, 0.4928], ["O", 0.7106, 0.338, 0.3289], ["O", 0.4704, 0.9423, 0.0853], ["Nd", 0.5539, 0.432, 0.7951], ["O", 0.9729, 0.2324, 0.9193], ["O", 0.9565, 0.4484, 0.6331], ["O", 0.2873, 0.8846, 0.4825], ["O", 0.1534, 0.9408, 0.7274], ["Al", 0.6929, 0.2201, 0.4261]]}, "structure_after_r2scan": {"lattice_angstrom": [[11.28, 0.237, 0.099], [0.237, 11.329, -0.093], [0.099, -0.093, 11.082]], "sites_fractional": [["O", 0.1683, 0.5748, 0.929], ["O", 0.2658, 0.1504, 0.9204], ["O", 0.7795, 0.0958, 0.8167], ["O", 0.1758, 0.4588, 0.4451], ["Al", 0.2863, 0.7512, 0.4031], ["O", 0.3229, 0.2529, 0.494], ["O", 0.1498, 0.3724, 0.8212], ["Al", 0.9989, 0.9997, 0.1287], ["Al", 0.4323, 0.6364, 0.234], ["Al", 0.7984, 0.1143, 0.6394], ["O", 0.6921, 0.9083, 0.9664], ["Al", 0.1305, 0.7718, 0.1741], ["Al", 0.3508, 0.8701, 0.1309], ["O", 0.1208, 0.0508, 0.4046], ["Al", 0.7812, 0.0907, 0.1729], ["O", 0.6848, 0.6425, 0.4955], ["Al", 0.8204, 0.9739, 0.9076], ["Al", 0.8182, 0.7283, 0.4531], ["Al", 0.7836, 0.5367, 0.0121], ["Al", 0.8558, 0.2287, 0.828], ["O", 0.3925, 0.0492, 0.3558], ["O", 0.1754, 0.6892, 0.5097], ["O", 0.5362, 0.217, 0.4603], ["O", 0.475, 0.2457, 0.7585], ["Al", 0.0371, 0.1558, 0.3201], ["Al", 0.2906, 0.5567, 0.504], ["O", 0.9309, 0.26, 0.3931], ["O", 0.9223, 0.8363, 0.395], ["O", 0.7697, 0.2464, 0.556], ["O", 0.3212, 0.7406, 0.8433], ["O", 0.4059, 0.6881, 0.5096], ["Al", 0.9369, 0.2931, 0.5595], ["O", 0.9186, 0.4861, 0.9168], ["Nd", 0.133, 0.1658, 0.7603], ["Nd", 0.5662, 0.9268, 0.2886], ["O", 0.6489, 0.4726, 0.9697], ["Al", 0.7033, 0.9069, 0.5898], ["Al", 0.6875, 0.6123, 0.2446], ["O", 0.5528, 0.5695, 0.3157], ["O", 0.8505, 0.9989, 0.5429], ["O", 0.618, 0.7359, 0.1724], ["O", 0.6984, 0.8709, 0.434], ["O", 0.0486, 0.8635, 0.0782], ["O", 0.1595, 0.2615, 0.3067], ["Al", 0.8485, 0.3594, 0.2748], ["Nd", 0.3796, 0.8352, 0.6678], ["O", 0.9297, 0.1873, 0.6889], ["O", 0.7571, 0.9209, 0.1957], ["O", 0.5598, 0.573, 0.6587], ["O", 0.4033, 0.7942, 0.2661], ["Nd", 0.2901, 0.1813, 0.1426], ["Al", 0.3269, 0.6283, 0.9628], ["Al", 0.4335, 0.333, 0.4149], ["Nd", 0.1217, 0.8016, 0.8715], ["O", 0.9535, 0.6241, 0.4736], ["Nd", 0.185, 0.4651, 0.2339], ["O", 0.7196, 0.0905, 0.337], ["O", 0.1746, 0.8303, 0.3121], ["O", 0.417, 0.0448, 0.6267], ["O", 0.0231, 0.6797, 0.7134], ["Al", 0.2497, 0.9739, 0.3471], ["Al", 0.2413, 0.4898, 0.794], ["O", 0.3993, 0.5737, 0.0952], ["Al", 0.8267, 0.9613, 0.3731], ["O", 0.8075, 0.6863, 0.0199], ["O", 0.8144, 0.6677, 0.3012], ["O", 0.2176, 0.5318, 0.6495], ["O", 0.0706, 0.6399, 0.2117], ["O", 0.6526, 0.0524, 0.6357], ["O", 0.3781, 0.5045, 0.8598], ["O", 0.0762, 0.1337, 0.1409], ["O", 0.9061, 0.8613, 0.8366], ["O", 0.9274, 0.0428, 0.2692], ["Al", 0.67, 0.6783, 0.6536], ["Al", 0.5352, 0.5847, 0.4916], ["Al", 0.409, 0.1922, 0.8937], ["Al", 0.5795, 0.0184, 0.0041], ["O", 0.757, 0.4874, 0.1653], ["O", 0.9669, 0.4537, 0.2789], ["Al", 0.9941, 0.2472, 0.0682], ["Al", 0.8631, 0.4749, 0.7619], ["O", 0.592, 0.8215, 0.667], ["Al", 0.066, 0.5802, 0.5818], ["O", 0.2586, 0.7618, 0.0691], ["Al", 0.881, 0.7356, 0.7498], ["O", 0.2591, 0.9883, 0.1829], ["O", 0.8794, 0.0404, 0.037], ["O", 0.5067, 0.0585, 0.8711], ["Al", 0.7305, 0.8046, 0.0865], ["Nd", 0.5804, 0.3575, 0.1373], ["O", 0.8081, 0.7834, 0.6184], ["Al", 0.5277, 0.0994, 0.7186], ["O", 0.4449, 0.2637, 0.0238], ["O", 0.3071, 0.6046, 0.3292], ["Nd", 0.068, 0.8817, 0.5267], ["O", 0.8584, 0.2506, 0.1528], ["O", 0.7734, 0.3543, 0.7892], ["O", 0.7812, 0.6145, 0.7579], ["O", 0.4012, 0.3379, 0.2616], ["Al", 0.1809, 0.3044, 0.4598], ["O", 0.0931, 0.3654, 0.0704], ["O", 0.0936, 0.253, 0.5708], ["O", 0.6438, 0.1265, 0.0987], ["Al", 0.9567, 0.6026, 0.3131], ["Al", 0.4125, 0.1228, 0.4924], ["Al", 0.0723, 0.449, 0.9402], ["O", 0.4318, 0.465, 0.4949], ["O", 0.699, 0.3382, 0.3252], ["O", 0.4763, 0.9445, 0.0898], ["Nd", 0.5608, 0.4297, 0.7949], ["O", 0.9804, 0.224, 0.9145], ["O", 0.9513, 0.4436, 0.6319], ["O", 0.2851, 0.8915, 0.4849], ["O", 0.1542, 0.9406, 0.7281], ["Al", 0.69, 0.2215, 0.4242]]}, "run_times": ["r²SCAN and HSE06 on the channel's crystal in our DFT code (4 atoms): 11 s on 16 vCPUs (Intel Xeon).", "melt and quench of the insulator on the channel with PET-MAD, 10 runs (302 atoms): 724 to 2,618 s each on 16 vCPUs (AMD EPYC, Intel Xeon).", "r²SCAN relaxation of the stack in our DFT code, 10 runs (392 atoms): 469 to 1,526 s each on 16 vCPUs (AMD EPYC, Intel Xeon).", "melt, quench and vibrations of the glass with PET-MAD, on its energy's gradient, 6 runs (115 atoms): 3,627 to 3,780 s each on 4 vCPUs (AMD EPYC).", "r²SCAN relaxation of the glass in our DFT code, 6 runs (115 atoms): 89 to 259 s each on 16 vCPUs (AMD EPYC, Intel Xeon).", "levels of the glass in our DFT code, once with HSE06 and twice with dielectric-dependent PBE0, 6 runs (115 atoms): 187 to 469 s each on 16 vCPUs (AMD EPYC, Intel Xeon)."]}